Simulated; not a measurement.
{"formula": "SrMgB2O5", "space_group": "P2_1/c", "property": "Raman spectrum", "method": {"name": "harmonic modes at Γ, from force constants, Born charges and Raman tensors by perturbation theory in r²SCAN, with Placzek's formula for a powder's areas at 532 nm and 300 K, off resonance", "program": "The DFT code, with our own scripts for the modes, their symmetries and their areas", "known_error": "In our tests on 40 insulators, half of 110 measured Raman lines were met within 1.4%, and nine in ten within 7%; the line of largest area was the one that is measured strongest in 8 of 10 crystals (whose spectra we took from memory), and no efficiency was set against a measured one."}, "notes": ["Strongest means of largest area. Widths aren't calculated, and a narrow line may stand taller.", "Only a few kinds of bond are examined in naming a mode's motion, so it may also stretch others.", "The remaining notes are on the crystal's structure and ground state.", "The gap in r²SCAN is typically 20 to 30% too narrow, by our tests."], "caution": "Some of these results are doubtful; see the notes after them.", "values": {"lines_allowed_by_symmetry": 54, "strongest_line_cm-1": 853, "strongest_line_percent_of_area": 16, "strongest_line_efficiency_1e-9_per_cm_per_sr": 11, "total_efficiency_1e-9_per_cm_per_sr": 69, "lines": [{"frequency_cm-1": 70, "symmetry": "Bg", "area_percent_of_strongest": "<1", "kinetic_energy_and_motion": "Sr 55%, O 25%"}, {"frequency_cm-1": 87, "symmetry": "Bg", "area_percent_of_strongest": 7, "kinetic_energy_and_motion": "O 58%, Sr 25%"}, {"frequency_cm-1": 90, "symmetry": "Ag", "area_percent_of_strongest": 7, "kinetic_energy_and_motion": "Sr 59%, O 24%"}, {"frequency_cm-1": 101, "symmetry": "Ag", "area_percent_of_strongest": "<1", "kinetic_energy_and_motion": "Sr 84%"}, {"frequency_cm-1": 109, "symmetry": "Ag", "area_percent_of_strongest": 16, "kinetic_energy_and_motion": "O 48%, Sr 37%"}, {"frequency_cm-1": 119, "symmetry": "Bg", "area_percent_of_strongest": 11, "kinetic_energy_and_motion": "Sr 80%, O 18%"}, {"frequency_cm-1": 138, "symmetry": "Bg", "area_percent_of_strongest": "<1", "kinetic_energy_and_motion": "O 54%, Sr 32%"}, {"frequency_cm-1": 141, "symmetry": "Ag", "area_percent_of_strongest": 15, "kinetic_energy_and_motion": "Sr 57%, O 34%"}, {"frequency_cm-1": 162, "symmetry": "Bg", "area_percent_of_strongest": 50, "kinetic_energy_and_motion": "O 57%, Sr 30%"}, {"frequency_cm-1": 163, "symmetry": "Ag", "area_percent_of_strongest": 21, "kinetic_energy_and_motion": "O 61%, Sr 27%"}, {"frequency_cm-1": 173, "symmetry": "Ag", "area_percent_of_strongest": 3, "kinetic_energy_and_motion": "O 82%; shifts B₂O₅ groups"}, {"frequency_cm-1": 180, "symmetry": "Bg", "area_percent_of_strongest": 13, "kinetic_energy_and_motion": "O 51%, Sr 45%"}, {"frequency_cm-1": 199, "symmetry": "Ag", "area_percent_of_strongest": 13, "kinetic_energy_and_motion": "O 69%, Mg 20%"}, {"frequency_cm-1": 201, "symmetry": "Bg", "area_percent_of_strongest": 7, "kinetic_energy_and_motion": "O 69%, Sr 16%"}, {"frequency_cm-1": 225, "symmetry": "Ag", "area_percent_of_strongest": 32, "kinetic_energy_and_motion": "O 76%, B 15%"}, {"frequency_cm-1": 247, "symmetry": "Bg", "area_percent_of_strongest": 6, "kinetic_energy_and_motion": "O 70%, Mg 21%"}, {"frequency_cm-1": 250, "symmetry": "Ag", "area_percent_of_strongest": 27, "kinetic_energy_and_motion": "O 79%"}, {"frequency_cm-1": 260, "symmetry": "Bg", "area_percent_of_strongest": 12, "kinetic_energy_and_motion": "O 75%"}, {"frequency_cm-1": 271, "symmetry": "Ag", "area_percent_of_strongest": 3, "kinetic_energy_and_motion": "O 66%, Mg 22%"}, {"frequency_cm-1": 277, "symmetry": "Ag", "area_percent_of_strongest": 16, "kinetic_energy_and_motion": "O 84%"}, {"frequency_cm-1": 287, "symmetry": "Bg", "area_percent_of_strongest": 12, "kinetic_energy_and_motion": "O 79%"}, {"frequency_cm-1": 307, "symmetry": "Bg", "area_percent_of_strongest": 4, "kinetic_energy_and_motion": "O 87%; bends B₂O₅ groups"}, {"frequency_cm-1": 330, "symmetry": "Ag", "area_percent_of_strongest": 8, "kinetic_energy_and_motion": "O 74%"}, {"frequency_cm-1": 337, "symmetry": "Bg", "area_percent_of_strongest": "<1", "kinetic_energy_and_motion": "O 78%"}, {"frequency_cm-1": 365, "symmetry": "Ag", "area_percent_of_strongest": 3, "kinetic_energy_and_motion": "Mg 52%, O 44%; stretches Mg–O"}, {"frequency_cm-1": 370, "symmetry": "Bg", "area_percent_of_strongest": 1, "kinetic_energy_and_motion": "Mg 70%, O 25%"}, {"frequency_cm-1": 387, "symmetry": "Bg", "area_percent_of_strongest": "<1", "kinetic_energy_and_motion": "Mg 69%, O 23%; stretches Mg–O"}, {"frequency_cm-1": 398, "symmetry": "Ag", "area_percent_of_strongest": 12, "kinetic_energy_and_motion": "Mg 65%, O 27%; stretches Mg–O"}, {"frequency_cm-1": 421, "symmetry": "Ag", "area_percent_of_strongest": 10, "kinetic_energy_and_motion": "O 69%, Mg 28%; stretches Mg–O"}, {"frequency_cm-1": 427, "symmetry": "Bg", "area_percent_of_strongest": 5, "kinetic_energy_and_motion": "O 72%, Mg 26%; stretches Mg–O"}, {"frequency_cm-1": 491, "symmetry": "Ag", "area_percent_of_strongest": 18, "kinetic_energy_and_motion": "O 74%; bends B₂O₅ groups"}, {"frequency_cm-1": 500, "symmetry": "Bg", "area_percent_of_strongest": 3, "kinetic_energy_and_motion": "O 70%, Mg 16%; bends B₂O₅ groups"}, {"frequency_cm-1": 500, "symmetry": "Ag", "area_percent_of_strongest": 4, "kinetic_energy_and_motion": "O 66%, Mg 23%; bends B₂O₅ groups"}, {"frequency_cm-1": 505, "symmetry": "Bg", "area_percent_of_strongest": 6, "kinetic_energy_and_motion": "O 71%; bends B₂O₅ groups"}, {"frequency_cm-1": 637, "symmetry": "Ag", "area_percent_of_strongest": 10, "kinetic_energy_and_motion": "O 80%, B 16%; bends B₂O₅ groups"}, {"frequency_cm-1": 647, "symmetry": "Bg", "area_percent_of_strongest": 2, "kinetic_energy_and_motion": "O 77%, B 18%; bends B₂O₅ groups"}, {"frequency_cm-1": 683, "symmetry": "Bg", "area_percent_of_strongest": 1, "kinetic_energy_and_motion": "O 67%, B 33%; bends B₂O₅ groups"}, {"frequency_cm-1": 683, "symmetry": "Ag", "area_percent_of_strongest": 7, "kinetic_energy_and_motion": "O 64%, B 35%; bends B₂O₅ groups"}, {"frequency_cm-1": 719, "symmetry": "Bg", "area_percent_of_strongest": 2, "kinetic_energy_and_motion": "B 59%, O 40%; bends B₂O₅ groups"}, {"frequency_cm-1": 720, "symmetry": "Ag", "area_percent_of_strongest": 5, "kinetic_energy_and_motion": "B 57%, O 41%; bends B₂O₅ groups"}, {"frequency_cm-1": 768, "symmetry": "Ag", "area_percent_of_strongest": 6, "kinetic_energy_and_motion": "B 74%, O 26%; bends B₂O₅ groups"}, {"frequency_cm-1": 770, "symmetry": "Bg", "area_percent_of_strongest": 2, "kinetic_energy_and_motion": "B 73%, O 26%; bends B₂O₅ groups"}, {"frequency_cm-1": 853, "symmetry": "Ag", "area_percent_of_strongest": 100, "kinetic_energy_and_motion": "O 83%, B 17%; stretches B–O symmetrically"}, {"frequency_cm-1": 855, "symmetry": "Bg", "area_percent_of_strongest": 2, "kinetic_energy_and_motion": "O 83%, B 16%; stretches B–O symmetrically"}, {"frequency_cm-1": 1015, "symmetry": "Ag", "area_percent_of_strongest": "<1", "kinetic_energy_and_motion": "O 99%; stretches B–O"}, {"frequency_cm-1": 1017, "symmetry": "Bg", "area_percent_of_strongest": "<1", "kinetic_energy_and_motion": "O 99%; stretches B–O"}, {"frequency_cm-1": 1161, "symmetry": "Bg", "area_percent_of_strongest": "<1", "kinetic_energy_and_motion": "B 62%, O 38%; stretches B–O"}, {"frequency_cm-1": 1164, "symmetry": "Ag", "area_percent_of_strongest": 5, "kinetic_energy_and_motion": "B 62%, O 38%; stretches B–O"}, {"frequency_cm-1": 1278, "symmetry": "Bg", "area_percent_of_strongest": "<1", "kinetic_energy_and_motion": "B 70%, O 30%; stretches B–O symmetrically"}, {"frequency_cm-1": 1279, "symmetry": "Ag", "area_percent_of_strongest": 70, "kinetic_energy_and_motion": "B 69%, O 30%; stretches B–O symmetrically"}, {"frequency_cm-1": 1349, "symmetry": "Ag", "area_percent_of_strongest": "<1", "kinetic_energy_and_motion": "B 74%, O 25%; stretches B–O antisymmetrically"}, {"frequency_cm-1": 1361, "symmetry": "Bg", "area_percent_of_strongest": 24, "kinetic_energy_and_motion": "B 74%, O 26%; stretches B–O antisymmetrically"}, {"frequency_cm-1": 1394, "symmetry": "Ag", "area_percent_of_strongest": 22, "kinetic_energy_and_motion": "B 72%, O 28%; stretches B–O antisymmetrically"}, {"frequency_cm-1": 1440, "symmetry": "Bg", "area_percent_of_strongest": "<1", "kinetic_energy_and_motion": "B 69%, O 30%; stretches B–O antisymmetrically"}], "optical_modes_by_where_symmetry_allows_them": {"Raman": "27Ag + 27Bg", "infrared": "26Au + 25Bu"}, "mean_electronic_permittivity": 2.76}, "structure": {"cell": {"a": 6.466, "b": 5.333, "c": 12.036, "beta": 102.59}, "sites": [["Sr", "4e", 0.1852, 0.1097, 0.1905], ["Mg", "4e", 0.347, 0.5857, 0.3945], ["B", "4e", 0.183, 0.0904, 0.4325], ["B", "4e", 0.3558, 0.6334, 0.1172], ["O", "4e", 0.1281, 0.1817, 0.8845], ["O", "4e", 0.1514, 0.6226, 0.8699], ["O", "4e", 0.2849, 0.082, 0.5493], ["O", "4e", 0.3774, 0.6036, 0.2303], ["O", "4e", 0.3978, 0.6493, 0.5666]], "relaxed_in": "r²SCAN", "starting_structure": "a calculated one from the Materials Project"}, "ground_state": {"method": "r²SCAN", "program": "dft", "energy_above_hull_meV_per_atom": 0, "magnetic_order": "none"}, "notes_on_the_results": {"notes": ["The line at 1279 cm⁻¹ is 70% as strong as the strongest, so the calculation's error could make them change places.", "In the vibration at 853 cm⁻¹, with the largest move of an atom taken as 0.1 Å, the first-order changes of length include +0.03 to +0.13 Å for B–O (1.35 to 1.43 Å long, and changing most at 1.43), −0.08 to −0.05 Å for Mg–O (1.99 to 2.05 Å long, and changing most at 1.99) and −0.08 to +0.03 Å for Sr–O (2.54 to 2.97 Å long, and changing most at 2.55).", "For the three strongest lines, the sites with at least 15% of the kinetic energy are: O3 (21%), O2 (20%) and O5 (19%) in the Ag line at 853 cm⁻¹; B1 (40%) and B2 (30%) in the Ag line at 1279 cm⁻¹; Sr (30%) and O1 (22%) in the Bg line at 162 cm⁻¹. An element's sites are numbered in the structure's order.", "A separate calculation of its harmonic spectrum, by frozen waves, found no imaginary mode at its own wavevectors."]}, "run_times": {"this_property": ["r²SCAN DFPT Γ-point phonons, permittivity and Born charges with their ground state (36 atoms, 24 k-points, further k-points of its own for the field's response): 1.8 min on 16 vCPUs (AMD EPYC).", "r²SCAN DFPT Raman tensors and χ⁽²⁾ with their ground state (36 atoms, 18 k-points, 32-point k-mesh for the density and further k-points of its own for the field's response): 81 s on 16 vCPUs (AMD EPYC).", "Together these used 51 vCPU-minutes."]}}